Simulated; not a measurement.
{"formula": "CeFeSb2", "space_group": "C2/m", "property": "Bader charges", "method": {"name": "r²SCAN, with Bader's analysis of the density", "program": "our DFT code", "known_error": "In our tests on over 100 crystals, our DFT code's and VASP's mean charges of an element differed by 0.01 e in the median, and by about 0.3 e at most, in perchlorates, where our DFT code's match a calculation with all the electrons."}, "notes": ["Sites are numbered by element in the order of the structure's list, and are given only where an element's atoms differ by 0.05 e or more.", "A Bader charge is not an oxidation state: in a salt it's usually smaller, and in an alloy it also counts how the atoms share the space.", "Our own script averages the atoms' charges, and gives any maximum of the density on a bond between two like atoms of a non-metal or metalloid to those atoms.", "Electrons between the atoms, as in an electride, count as an atom's unless the density has a maximum there.", "The values leave out spin–orbit coupling.", "The remaining notes are on the crystal's structure and ground state.", "r²SCAN leaves the 4f electron of trivalent Ce at the Fermi level, which can make an insulator a metal. A partly filled 4f shell has several states in r²SCAN, and a calculation can end in one that is up to 0.1 eV per atom above the lowest. r²SCAN puts the magnetic metals Cr, Fe and Co too low in energy beside many of their compounds, so one that has been made can seem unstable, most of all where that element is among its competing phases.", "r²SCAN can give a metal moments that are too large, or that the real one lacks, and can choose the wrong order."], "caution": "The crystal's structure or ground state is in some doubt; see the notes after the results.", "values": {"mean_charges_e": {"Ce": 1.46, "Fe": 0.23, "Sb": -0.85}, "charges_of_unlike_sites_e": {"Sb1": -0.56, "Sb2": -1.14}, "mean_basin_volumes_Å3": {"Ce": 22.0, "Fe": 15.4, "Sb": 30.8}}, "structure": {"cell": {"a": 6.036, "b": 6.033, "c": 10.878, "beta": 91.58}, "sites": [["Ce", "4i", 0.2363, 0, 0.2625], ["Fe", "4g", 0, 0.2213, 0], ["Sb", "4h", 0, 0.2494, 0.5], ["Sb", "4i", 0.2681, 0, 0.8467]], "relaxed_in": "r²SCAN", "starting_structure": "a calculated one from the Materials Project"}, "ground_state": {"method": "r²SCAN", "program": "our DFT code", "energy_above_hull_meV_per_atom": 79, "magnetic_order": "ferrimagnetic", "kind_of_order_is_decided_in_this_method": false}, "notes_on_the_results": {"notes": ["The remaining notes are on the crystal's structure and ground state.", "The crystal's relaxation began in space group P4/nmm with 8 atoms in the primitive cell, and didn't keep that symmetry.", "The magnetic order is undecided, since the lowest states are too close to rank with confidence."]}, "run_times": {"this_property": ["Our DFT code, r²SCAN single point with Bader charges (16 atoms, 224 k-points, spin-polarised): 5.8 min on 16 vCPUs (AMD EPYC)."]}}